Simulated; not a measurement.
{"series": "Core levels of the products of the adsorption of HI on hydroxylated amorphous oxides", "what_changes": "the oxide", "about": "These values are gathered from the members' own records, and the series may have further members that aren't given here. A pair of members is compared in the methods that have both. The methods disagree on it if two put it in opposite orders, each by more than any stated margin, and it's otherwise too close to tell if one is within that margin. Signs are counted likewise. A percentage is null where the mean size is within the margin. Agreement between methods doesn't show that they're right.", "quantities": [{"quantity": "I 3d5/2 binding energy from the clean face's vacuum level, in eV", "methods_and_checks": ["Plane-wave PAW DFT in VASP 6.6.1, as the difference of total energies with and without a core hole, corrected on a surface for the hole's periodic images. Each functional takes the same structure, which r²SCAN+rVV10 in our DFT code relaxed, mostly from a learned potential's proposal. Each element's binding energies are tied to one measured line, so the functionals' agreement on their size shows little, and it's their changes between members that test them. The runs have a frozen core, and on our test molecules r²SCAN's 2p shifts of Al, Si, P and S were on average 6 to 7% larger than all-electron PySCF's, by up to 0.6 eV, and some metals' were off by as large a share or more. A small shift whose initial- and final-state parts nearly cancel can be off by a larger one. A member with unlike atoms of an element gives the sort that its note names. Unless the quantity names an element, that atom can be of another element from one member to the next, as the one that binds comes first. Outside metals each face has its own zero, its vacuum level, so a change of binding energy between faces includes that of their potentials, and spectra wouldn't show it as it stands. Members can differ in their site and coverage, and their own records have the known errors."], "members": [{"member": "amorphous Al₂O₃ with 7.2 OH per nm²", "note": "3d5/2 of I (which has no bond to the surface); its sort is unchecked against measurements", "r²SCAN": 624.0, "HSE06": 623.97, "PBEsol": 624.07}, {"member": "amorphous HfO₂ with 6.7 OH per nm²", "note": "3d5/2 of I, bonded to Hf of the surface; its sort is unchecked against measurements", "r²SCAN": 622.89, "HSE06": 622.9, "PBEsol": 622.95}], "agreement": {"margin": 0.1, "all methods": {"on_each_member's_sign": {"agree": 2, "disagree": 0}, "on_each_pair's_order": {"agree": 1, "disagree": 0}}, "HSE06 against r²SCAN": {"on_each_member's_sign": {"agree": 2, "disagree": 0}, "on_each_pair's_order": {"agree": 1, "disagree": 0}, "mean_difference": -0.01, "mean_absolute_difference_as_percent_of_the_mean_size": 0.0, "mean_absolute_difference_in_changes_between_members_as_percent_of_their_mean_size": 3.6}, "PBEsol against r²SCAN": {"on_each_member's_sign": {"agree": 2, "disagree": 0}, "on_each_pair's_order": {"agree": 1, "disagree": 0}, "mean_difference": 0.065, "mean_absolute_difference_as_percent_of_the_mean_size": 0.0, "mean_absolute_difference_in_changes_between_members_as_percent_of_their_mean_size": 0.9}}}, {"quantity": "shift from free HI's I bonded to H, in eV", "methods_and_checks": ["Plane-wave PAW DFT in VASP 6.6.1, as the difference of total energies with and without a core hole, corrected on a surface for the hole's periodic images. Each functional takes the same structure, which r²SCAN+rVV10 in our DFT code relaxed, mostly from a learned potential's proposal. Each element's binding energies are tied to one measured line, so the functionals' agreement on their size shows little, and it's their changes between members that test them. The runs have a frozen core, and on our test molecules r²SCAN's 2p shifts of Al, Si, P and S were on average 6 to 7% larger than all-electron PySCF's, by up to 0.6 eV, and some metals' were off by as large a share or more. A small shift whose initial- and final-state parts nearly cancel can be off by a larger one. A member with unlike atoms of an element gives the sort that its note names. Unless the quantity names an element, that atom can be of another element from one member to the next, as the one that binds comes first. Outside metals each face has its own zero, its vacuum level, so a change of binding energy between faces includes that of their potentials, and spectra wouldn't show it as it stands. Members can differ in their site and coverage, and their own records have the known errors."], "members": [{"member": "amorphous Al₂O₃ with 7.2 OH per nm²", "note": "3d5/2 of I (which has no bond to the surface); counted from free HI's I bonded to H; its sort is unchecked against measurements", "r²SCAN": -3.56, "HSE06": -3.59, "PBEsol": -3.49}, {"member": "amorphous HfO₂ with 6.7 OH per nm²", "note": "3d5/2 of I, bonded to Hf of the surface; counted from free HI's I bonded to H; its sort is unchecked against measurements", "r²SCAN": -4.67, "HSE06": -4.66, "PBEsol": -4.61}], "agreement": {"margin": 0.1, "all methods": {"on_each_member's_sign": {"agree": 2, "disagree": 0}, "on_each_pair's_order": {"agree": 1, "disagree": 0}}, "HSE06 against r²SCAN": {"on_each_member's_sign": {"agree": 2, "disagree": 0}, "on_each_pair's_order": {"agree": 1, "disagree": 0}, "mean_difference": -0.01, "mean_absolute_difference_as_percent_of_the_mean_size": 0.5, "mean_absolute_difference_in_changes_between_members_as_percent_of_their_mean_size": 3.6}, "PBEsol against r²SCAN": {"on_each_member's_sign": {"agree": 2, "disagree": 0}, "on_each_pair's_order": {"agree": 1, "disagree": 0}, "mean_difference": 0.065, "mean_absolute_difference_as_percent_of_the_mean_size": 1.6, "mean_absolute_difference_in_changes_between_members_as_percent_of_their_mean_size": 0.9}}}, {"quantity": "shift from the substrate's own line, of a surface atom that the species has changed, in eV", "methods_and_checks": ["Plane-wave PAW DFT in VASP 6.6.1, as the difference of total energies with and without a core hole, corrected on a surface for the hole's periodic images. Each functional takes the same structure, which r²SCAN+rVV10 in our DFT code relaxed, mostly from a learned potential's proposal. Each element's binding energies are tied to one measured line, so the functionals' agreement on their size shows little, and it's their changes between members that test them. The runs have a frozen core, and on our test molecules r²SCAN's 2p shifts of Al, Si, P and S were on average 6 to 7% larger than all-electron PySCF's, by up to 0.6 eV, and some metals' were off by as large a share or more. A small shift whose initial- and final-state parts nearly cancel can be off by a larger one. A member with unlike atoms of an element gives the sort that its note names. Unless the quantity names an element, that atom can be of another element from one member to the next, as the one that binds comes first. Outside metals each face has its own zero, its vacuum level, so a change of binding energy between faces includes that of their potentials, and spectra wouldn't show it as it stands. Members can differ in their site and coverage, and their own records have the known errors."], "members": [{"member": "amorphous Al₂O₃ with 7.2 OH per nm²", "note": "1s of surface O bonded to 2 H and Al; its sort is unchecked against measurements", "r²SCAN": 3.39, "HSE06": 3.43, "PBEsol": 3.25}, {"member": "amorphous HfO₂ with 6.7 OH per nm²", "note": "4f7/2 of surface Hf bonded to 6 O, and to I of the species; its sort is unchecked against measurements", "r²SCAN": 0.24, "HSE06": 0.25, "PBEsol": 0.22}], "agreement": {"margin": 0.1, "all methods": {"on_each_member's_sign": {"agree": 2, "disagree": 0}, "on_each_pair's_order": {"agree": 1, "disagree": 0}}, "HSE06 against r²SCAN": {"on_each_member's_sign": {"agree": 2, "disagree": 0}, "on_each_pair's_order": {"agree": 1, "disagree": 0}, "mean_difference": 0.025, "mean_absolute_difference_as_percent_of_the_mean_size": 1.4, "mean_absolute_difference_in_changes_between_members_as_percent_of_their_mean_size": 1.0}, "PBEsol against r²SCAN": {"on_each_member's_sign": {"agree": 2, "disagree": 0}, "on_each_pair's_order": {"agree": 1, "disagree": 0}, "mean_difference": -0.08, "mean_absolute_difference_as_percent_of_the_mean_size": 4.4, "mean_absolute_difference_in_changes_between_members_as_percent_of_their_mean_size": 3.8}}}]}